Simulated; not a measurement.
{"material": "Pb(001) on TaSi₂(0001) (C40 structure)", "family": "metal films on silicides and a germanide", "design": {"metal": "Pb(001)", "substrate": "TaSi2(0001)"}, "interface": "Pb(001) on TaSi₂(0001) (C40 structure)", "metal_structure": "fcc", "model": "A clean film on a clean face, at 0 K. It is strained to a common cell with at least six of its atoms to a layer, and never to a smaller one or a multiple of that, even where the two lattices match, so it usually meets the face at many different sites. The work of adhesion is the work to part them, or twice the metal's surface energy if that is less. The contact angle follows from it by the Young–Dupré equation.", "method": "r²SCAN+rVV10 with PAW at 450 eV, in the DFT code. The learned potential PET-MAD searched for the face's reconstruction and the film's placing, and DFT relaxed the lowest that it found, with the ceramic's lower half held and the film's outer layers rigid. There is no dipole correction. Each material's crystal and surface energy, and an insulator's band edges, were calculated once beforehand, and aren't among this design's timed runs.", "check_against_measurements": {"summary": "No measurement of wetting was found for these crystals, so the values are unchecked. On insulating oxides and halides, the same method's changes were 0.73 J/m² off, against 0.84 for predicting none.", "properties": {}}, "work_of_adhesion_J_per_m2": 0.93, "work_to_part_J_per_m2": 1.56, "work_to_part_before_sides_relax_J_per_m2": 1.78, "work_to_part_by_PET_MAD_J_per_m2": 1.22, "given_back_as_sides_relax_J_per_m2": {"film": 0.15, "ceramic": 0.07}, "contact_angle_degrees": 0, "metal_surface_energy_J_per_m2": 0.47, "ceramic_surface_energy_mean_of_both_faces_J_per_m2": 2.76, "first_layer_above_highest_ceramic_atom_angstrom": 2.43, "first_layer_to_nearest_ceramic_atom": {"Pb–Ta": {"least_angstrom": 2.96, "mean_angstrom": 3.1, "film_atoms": 11, "film_atoms_near_the_least": 11, "near_means_within_angstrom": 0.35}, "Pb–Si": {"least_angstrom": 2.74, "mean_angstrom": 2.85, "film_atoms": 11, "film_atoms_near_the_least": 11, "near_means_within_angstrom": 0.35}}, "in_the_top_angstrom_of_a_cell_of_the_bare_face": "2 Si and 1 Ta", "area_angstrom2": 137.7, "film_principal_strains": [0.0605, -0.0378], "angle_as_laid_between_film_shortest_in_plane_bond_and_face_shortest_repeat_degrees": 12.2, "k_mesh": [5, 1, 1], "crystals": ["TaSi₂ is indexed in P6422, with a = 4.767 Å, c = 6.556 Å, as DFT relaxed it. It started from the Crystallography Open Database's entry 1532207, which PET-MAD relaxed first."], "structure_relaxed_by_PET_MAD": {"cell_angstrom": [[4.767, 0.0, 0.0], [2.383, 28.896, 0.0], [0.0, 0.0, 32.202]], "elements": ["Ta", "Ta", "Ta", "Ta", "Ta", "Ta", "Ta", "Si", "Si", "Si", "Si", "Si", "Si", "Si", "Si", "Si", "Si", "Si", "Si", "Si", "Si", "Ta", "Ta", "Ta", "Ta", "Ta", "Ta", "Ta", "Si", "Si", "Si", "Si", "Si", "Si", "Si", "Si", "Si", "Si", "Si", "Si", "Si", "Si", "Ta", "Ta", "Ta", "Ta", "Ta", "Ta", "Ta", "Si", "Si", "Si", "Si", "Si", "Si", "Si", "Si", "Si", "Si", "Si", "Si", "Si", "Si", "Ta", "Ta", "Ta", "Ta", "Ta", "Ta", "Ta", "Si", "Si", "Si", "Si", "Si", "Si", "Si", "Si", "Si", "Si", "Si", "Si", "Si", "Si", "Ta", "Ta", "Ta", "Ta", "Ta", "Ta", "Ta", "Si", "Si", "Si", "Si", "Si", "Si", "Si", "Si", "Si", "Si", "Si", "Si", "Si", "Si", "Ta", "Ta", "Ta", "Ta", "Ta", "Ta", "Ta", "Si", "Si", "Si", "Si", "Si", "Si", "Si", "Si", "Si", "Si", "Si", "Si", "Si", "Si", "Pb", "Pb", "Pb", "Pb", "Pb", "Pb", "Pb", "Pb", "Pb", "Pb", "Pb", "Pb", "Pb", "Pb", "Pb", "Pb", "Pb", "Pb", "Pb", "Pb", "Pb", "Pb", "Pb", "Pb", "Pb", "Pb", "Pb", "Pb", "Pb", "Pb", "Pb", "Pb", "Pb", "Pb", "Pb", "Pb", "Pb", "Pb", "Pb", "Pb", "Pb", "Pb", "Pb", "Pb"], "positions_angstrom": [[2.385, 0.001, 5.676], [4.768, 4.129, 5.676], [2.385, 8.257, 5.676], [4.768, 12.385, 5.676], [2.385, 16.513, 5.676], [4.768, 20.641, 5.676], [2.385, 24.769, 5.676], [4.788, 1.412, 5.501], [2.405, 5.54, 5.501], [4.788, 9.668, 5.501], [2.405, 13.796, 5.501], [4.788, 17.924, 5.501], [2.405, 22.052, 5.501], [4.788, 26.18, 5.501], [2.365, 2.716, 5.5], [4.748, 6.844, 5.5], [2.365, 10.972, 5.5], [4.748, 15.1, 5.5], [2.365, 19.228, 5.5], [4.748, 23.356, 5.5], [2.365, 27.484, 5.5], [3.576, 2.064, 7.782], [1.192, 6.192, 7.782], [3.576, 10.32, 7.782], [1.192, 14.448, 7.782], [3.576, 18.576, 7.782], [5.959, 22.704, 7.782], [3.576, 26.832, 7.782], [1.261, 3.483, 7.76], [3.644, 7.611, 7.76], [1.261, 11.739, 7.76], [3.644, 15.867, 7.76], [6.027, 19.995, 7.76], [3.644, 24.123, 7.76], [6.027, 28.251, 7.76], [1.124, 0.645, 7.76], [3.507, 4.773, 7.76], [1.124, 8.901, 7.76], [3.507, 13.029, 7.76], [5.89, 17.157, 7.76], [3.507, 21.285, 7.76], [5.89, 25.413, 7.76], [1.192, 2.064, 9.962], [3.575, 6.192, 9.962], [1.192, 10.32, 9.962], [3.575, 14.448, 9.962], [5.958, 18.576, 9.962], [3.575, 22.704, 9.962], [5.958, 26.832, 9.962], [3.632, 0.655, 9.962], [1.249, 4.783, 9.962], [3.632, 8.911, 9.962], [1.249, 13.039, 9.962], [3.632, 17.167, 9.962], [6.016, 21.295, 9.962], [3.632, 25.423, 9.962], [3.518, 3.473, 9.962], [1.134, 7.601, 9.962], [3.518, 11.729, 9.962], [5.901, 15.857, 9.962], [3.518, 19.985, 9.962], [5.901, 24.113, 9.962], [3.518, 28.241, 9.962], [2.381, -0.001, 12.158], [4.766, 4.126, 12.155], [2.378, 8.256, 12.156], [4.764, 12.382, 12.157], [2.382, 16.512, 12.155], [4.764, 20.638, 12.158], [2.379, 24.766, 12.155], [4.771, 1.312, 12.151], [2.389, 5.441, 12.148], [4.767, 9.57, 12.15], [2.388, 13.698, 12.15], [4.772, 17.825, 12.149], [2.387, 21.954, 12.149], [4.771, 26.081, 12.15], [2.379, 2.812, 12.151], [4.76, 6.941, 12.148], [2.377, 11.069, 12.151], [4.76, 15.197, 12.15], [2.38, 19.325, 12.149], [4.758, 23.453, 12.149], [2.377, 27.58, 12.151], [3.576, 2.064, 14.32], [1.188, 6.189, 14.316], [3.568, 10.318, 14.324], [1.19, 14.45, 14.313], [3.577, 18.575, 14.32], [5.954, 22.706, 14.317], [3.571, 26.826, 14.316], [1.251, 3.465, 14.339], [3.634, 7.603, 14.333], [1.244, 11.716, 14.338], [3.633, 15.861, 14.334], [6.022, 19.98, 14.338], [3.631, 24.11, 14.337], [6.012, 28.236, 14.337], [1.135, 0.661, 14.34], [3.513, 4.78, 14.336], [1.125, 8.921, 14.341], [3.516, 13.038, 14.337], [5.901, 17.177, 14.339], [3.51, 21.297, 14.339], [5.896, 25.424, 14.34], [1.226, 2.053, 16.485], [3.58, 6.194, 16.458], [1.147, 10.322, 16.494], [3.583, 14.445, 16.457], [5.993, 18.58, 16.485], [3.546, 22.698, 16.474], [5.931, 26.837, 16.475], [3.646, 0.664, 16.513], [1.14, 4.76, 16.526], [3.513, 8.911, 16.537], [1.256, 13.037, 16.493], [3.577, 17.15, 16.544], [5.87, 21.305, 16.504], [3.583, 25.399, 16.539], [3.593, 3.487, 16.549], [1.272, 7.606, 16.505], [3.52, 11.729, 16.536], [5.926, 15.878, 16.524], [3.661, 19.971, 16.523], [5.986, 24.137, 16.545], [3.5, 28.228, 16.502], [7.208, 10.311, 19.239], [9.491, 7.784, 19.04], [7.261, 5.105, 19.155], [7.265, 15.537, 19.152], [9.495, 12.827, 19.023], [7.164, 20.771, 18.991], [9.536, 18.214, 19.233], [7.103, 26.152, 19.205], [9.493, 23.394, 19.203], [7.152, 31.32, 19.232], [9.545, 28.771, 18.983], [9.584, 10.318, 21.765], [7.149, 7.661, 21.612], [4.837, 5.107, 21.61], [9.611, 15.526, 21.608], [7.152, 12.974, 21.613], [9.541, 20.827, 21.6], [7.159, 18.206, 21.704], [9.494, 26.082, 21.638], [7.112, 23.444, 21.635], [9.544, 31.327, 21.702], [7.157, 28.701, 21.607], [7.155, 10.344, 24.226], [9.538, 7.717, 24.226], [7.155, 5.09, 24.226], [7.155, 15.598, 24.226], [9.538, 12.971, 24.226], [7.155, 20.852, 24.226], [9.538, 18.225, 24.226], [7.155, 26.105, 24.226], [9.538, 23.478, 24.226], [7.155, 31.359, 24.226], [9.538, 28.732, 24.226], [9.538, 10.344, 26.702], [7.155, 7.717, 26.702], [4.772, 5.09, 26.702], [9.538, 15.598, 26.702], [7.155, 12.971, 26.702], [9.538, 20.852, 26.702], [7.155, 18.225, 26.702], [9.538, 26.105, 26.702], [7.155, 23.478, 26.702], [9.538, 31.359, 26.702], [7.155, 28.732, 26.702]]}, "structure_relaxed_by_DFT": {"cell_angstrom": [[4.767, 0.0, 0.0], [2.383, 28.896, 0.0], [0.0, 0.0, 32.202]], "elements": ["Ta", "Ta", "Ta", "Ta", "Ta", "Ta", "Ta", "Si", "Si", "Si", "Si", "Si", "Si", "Si", "Si", "Si", "Si", "Si", "Si", "Si", "Si", "Ta", "Ta", "Ta", "Ta", "Ta", "Ta", "Ta", "Si", "Si", "Si", "Si", "Si", "Si", "Si", "Si", "Si", "Si", "Si", "Si", "Si", "Si", "Ta", "Ta", "Ta", "Ta", "Ta", "Ta", "Ta", "Si", "Si", "Si", "Si", "Si", "Si", "Si", "Si", "Si", "Si", "Si", "Si", "Si", "Si", "Ta", "Ta", "Ta", "Ta", "Ta", "Ta", "Ta", "Si", "Si", "Si", "Si", "Si", "Si", "Si", "Si", "Si", "Si", "Si", "Si", "Si", "Si", "Ta", "Ta", "Ta", "Ta", "Ta", "Ta", "Ta", "Si", "Si", "Si", "Si", "Si", "Si", "Si", "Si", "Si", "Si", "Si", "Si", "Si", "Si", "Ta", "Ta", "Ta", "Ta", "Ta", "Ta", "Ta", "Si", "Si", "Si", "Si", "Si", "Si", "Si", "Si", "Si", "Si", "Si", "Si", "Si", "Si", "Pb", "Pb", "Pb", "Pb", "Pb", "Pb", "Pb", "Pb", "Pb", "Pb", "Pb", "Pb", "Pb", "Pb", "Pb", "Pb", "Pb", "Pb", "Pb", "Pb", "Pb", "Pb", "Pb", "Pb", "Pb", "Pb", "Pb", "Pb", "Pb", "Pb", "Pb", "Pb", "Pb", "Pb", "Pb", "Pb", "Pb", "Pb", "Pb", "Pb", "Pb", "Pb", "Pb", "Pb"], "positions_angstrom": [[2.385, 0.001, 5.676], [4.768, 4.129, 5.676], [2.385, 8.257, 5.676], [4.768, 12.385, 5.676], [2.385, 16.513, 5.676], [4.768, 20.641, 5.676], [2.385, 24.769, 5.676], [4.788, 1.412, 5.501], [2.405, 5.54, 5.501], [4.788, 9.668, 5.501], [2.405, 13.796, 5.501], [4.788, 17.924, 5.501], [2.405, 22.052, 5.501], [4.788, 26.18, 5.501], [2.365, 2.716, 5.5], [4.748, 6.844, 5.5], [2.365, 10.972, 5.5], [4.748, 15.1, 5.5], [2.365, 19.228, 5.5], [4.748, 23.356, 5.5], [2.365, 27.484, 5.5], [3.576, 2.064, 7.782], [1.192, 6.192, 7.782], [3.576, 10.32, 7.782], [1.192, 14.448, 7.782], [3.576, 18.576, 7.782], [5.959, 22.704, 7.782], [3.576, 26.832, 7.782], [1.261, 3.483, 7.76], [3.644, 7.611, 7.76], [1.261, 11.739, 7.76], [3.644, 15.867, 7.76], [6.027, 19.995, 7.76], [3.644, 24.123, 7.76], [6.027, 28.251, 7.76], [1.124, 0.645, 7.76], [3.507, 4.773, 7.76], [1.124, 8.901, 7.76], [3.507, 13.029, 7.76], [5.89, 17.157, 7.76], [3.507, 21.285, 7.76], [5.89, 25.413, 7.76], [1.192, 2.064, 9.962], [3.575, 6.192, 9.962], [1.192, 10.32, 9.962], [3.575, 14.448, 9.962], [5.958, 18.576, 9.962], [3.575, 22.704, 9.962], [5.958, 26.832, 9.962], [3.632, 0.655, 9.962], [1.249, 4.783, 9.962], [3.632, 8.911, 9.962], [1.249, 13.039, 9.962], [3.632, 17.167, 9.962], [6.016, 21.295, 9.962], [3.632, 25.423, 9.962], [3.518, 3.473, 9.962], [1.134, 7.601, 9.962], [3.518, 11.729, 9.962], [5.901, 15.857, 9.962], [3.518, 19.985, 9.962], [5.901, 24.113, 9.962], [3.518, 28.241, 9.962], [2.384, -0.0, 12.152], [4.771, 4.124, 12.149], [2.382, 8.26, 12.149], [4.765, 12.384, 12.152], [2.387, 16.511, 12.15], [4.768, 20.638, 12.149], [2.38, 24.77, 12.15], [4.778, 1.311, 12.158], [2.393, 5.442, 12.152], [4.77, 9.571, 12.153], [2.392, 13.695, 12.157], [4.778, 17.827, 12.153], [2.389, 21.954, 12.155], [4.769, 26.082, 12.155], [2.383, 2.812, 12.154], [4.76, 6.942, 12.154], [2.372, 11.071, 12.154], [4.762, 15.2, 12.156], [2.38, 19.324, 12.155], [4.757, 23.453, 12.153], [2.374, 27.585, 12.159], [3.589, 2.072, 14.336], [1.195, 6.187, 14.338], [3.564, 10.318, 14.332], [1.197, 14.453, 14.337], [3.585, 18.571, 14.337], [5.954, 22.711, 14.338], [3.565, 26.823, 14.336], [1.269, 3.47, 14.348], [3.651, 7.615, 14.34], [1.242, 11.716, 14.352], [3.643, 15.861, 14.341], [6.036, 19.996, 14.351], [3.636, 24.106, 14.341], [6.012, 28.247, 14.348], [1.141, 0.654, 14.354], [3.509, 4.781, 14.338], [1.116, 8.909, 14.353], [3.518, 13.029, 14.342], [5.904, 17.18, 14.345], [3.499, 21.279, 14.344], [5.886, 25.424, 14.344], [1.24, 2.054, 16.48], [3.603, 6.203, 16.438], [1.14, 10.315, 16.494], [3.597, 14.437, 16.436], [6.011, 18.59, 16.477], [3.528, 22.686, 16.455], [5.918, 26.847, 16.46], [3.683, 0.694, 16.575], [1.09, 4.741, 16.569], [3.463, 8.931, 16.598], [1.299, 13.041, 16.545], [3.577, 17.124, 16.598], [5.802, 21.335, 16.567], [3.593, 25.368, 16.584], [3.609, 3.512, 16.599], [1.34, 7.591, 16.553], [3.493, 11.716, 16.593], [5.896, 15.9, 16.562], [3.718, 19.942, 16.582], [6.023, 24.169, 16.586], [3.457, 28.203, 16.562], [7.201, 10.356, 19.158], [9.501, 7.838, 18.924], [7.17, 5.043, 19.034], [7.175, 15.603, 19.044], [9.504, 12.826, 18.942], [7.169, 20.78, 18.878], [9.446, 18.228, 19.128], [7.213, 26.179, 19.102], [9.582, 23.434, 19.092], [7.042, 31.274, 19.121], [9.547, 28.771, 18.899], [9.491, 10.32, 21.662], [7.09, 7.594, 21.514], [4.837, 5.105, 21.512], [9.602, 15.562, 21.524], [7.094, 13.058, 21.535], [9.577, 20.901, 21.507], [7.193, 18.225, 21.621], [9.502, 26.074, 21.551], [7.107, 23.475, 21.541], [9.568, 31.36, 21.614], [7.186, 28.676, 21.528], [7.151, 10.331, 24.015], [9.534, 7.704, 24.015], [7.151, 5.077, 24.015], [7.151, 15.585, 24.015], [9.534, 12.958, 24.015], [7.151, 20.838, 24.015], [9.534, 18.212, 24.015], [7.151, 26.092, 24.015], [9.534, 23.465, 24.015], [7.151, 31.346, 24.015], [9.534, 28.719, 24.015], [9.534, 10.331, 26.492], [7.151, 7.704, 26.492], [4.768, 5.077, 26.492], [9.534, 15.585, 26.492], [7.151, 12.958, 26.492], [9.534, 20.838, 26.492], [7.151, 18.212, 26.492], [9.534, 26.092, 26.492], [7.151, 23.465, 26.492], [9.534, 31.346, 26.492], [7.151, 28.719, 26.492]]}, "work_of_adhesion_is_capped": "The calculated work to part is larger than the metal's own work of cohesion, so the work of adhesion is the latter. The work to part is the interface's, and a margin of under about 0.1 J/m² doesn't settle which would break first.", "run_times": ["search of a film's placings with PET-MAD (170 atoms): 98 s on 16 vCPUs (AMD EPYC).", "r²SCAN+rVV10 relaxation of a slab, 5 runs (44 to 170 atoms): 46 to 433 s each on 16 vCPUs (AMD EPYC, Intel Xeon)."]}